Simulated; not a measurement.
{"formula": "C3H12N12O2", "space_group": "P-1", "property": "electric field gradients and quadrupole couplings", "method": {"name": "r²SCAN+rVV10", "program": "dft", "known_error": "In our tests on 74 crystals, 83 quadrupole couplings of various elements lay typically 10% from the measured ones, and within 25% four times in five, though small ones can be far off."}, "notes": ["The gradients are for atoms at rest. Vzz is the tensor's principal value of largest size. A coupling is the size of eQVzz/h, for the isotope's tabulated quadrupole moment Q (Stone, IAEA, INDC(NDS)-0833, 2021). A site's number counts its element's sites in the structure's order.", "Our tests had no ²H, and no ¹⁴N in a molecule. Where water or a CH₃, NH₃ or NH₄ group turns, a measured coupling is an average, and can be far smaller.", "The remaining notes are on the crystal's structure and ground state.", "In a crystal of molecules, the gap in r²SCAN+rVV10 was typically 35 to 45% narrower than by G₀W₀ in our tests."], "caution": "Some of these results are doubtful; see the notes after them.", "values": {"sites": {"C1": {"Vzz_1e21_V_per_m2": 2.38, "asymmetry": 0.07}, "C2": {"Vzz_1e21_V_per_m2": 4.2, "asymmetry": 0.11}, "C3": {"Vzz_1e21_V_per_m2": 0.98, "asymmetry": 0.92}, "H1": {"Vzz_1e21_V_per_m2": 3.12, "asymmetry": 0.21, "isotope": "2H", "quadrupole_coupling_size_MHz": 0.216, "highest_NQR_line_MHz": 0.173}, "H2": {"Vzz_1e21_V_per_m2": 3.1, "asymmetry": 0.2, "isotope": "2H", "quadrupole_coupling_size_MHz": 0.214, "highest_NQR_line_MHz": 0.171}, "H3": {"Vzz_1e21_V_per_m2": 2.79, "asymmetry": 0.08, "isotope": "2H", "quadrupole_coupling_size_MHz": 0.193, "highest_NQR_line_MHz": 0.148}, "H4": {"Vzz_1e21_V_per_m2": 3.22, "asymmetry": 0.2, "isotope": "2H", "quadrupole_coupling_size_MHz": 0.222, "highest_NQR_line_MHz": 0.178}, "H5": {"Vzz_1e21_V_per_m2": 3.23, "asymmetry": 0.19, "isotope": "2H", "quadrupole_coupling_size_MHz": 0.223, "highest_NQR_line_MHz": 0.178}, "H6": {"Vzz_1e21_V_per_m2": 3.48, "asymmetry": 0.18, "isotope": "2H", "quadrupole_coupling_size_MHz": 0.241, "highest_NQR_line_MHz": 0.191}, "H7": {"Vzz_1e21_V_per_m2": 2.69, "asymmetry": 0.08, "isotope": "2H", "quadrupole_coupling_size_MHz": 0.186, "highest_NQR_line_MHz": 0.143}, "H8": {"Vzz_1e21_V_per_m2": 3.23, "asymmetry": 0.2, "isotope": "2H", "quadrupole_coupling_size_MHz": 0.223, "highest_NQR_line_MHz": 0.179}, "H9": {"Vzz_1e21_V_per_m2": 3.54, "asymmetry": 0.18, "isotope": "2H", "quadrupole_coupling_size_MHz": 0.244, "highest_NQR_line_MHz": 0.194}, "H10": {"Vzz_1e21_V_per_m2": 2.77, "asymmetry": 0.07, "isotope": "2H", "quadrupole_coupling_size_MHz": 0.192, "highest_NQR_line_MHz": 0.147}, "H11": {"Vzz_1e21_V_per_m2": 3.34, "asymmetry": 0.18, "isotope": "2H", "quadrupole_coupling_size_MHz": 0.231, "highest_NQR_line_MHz": 0.183}, "H12": {"Vzz_1e21_V_per_m2": 3.13, "asymmetry": 0.17, "isotope": "2H", "quadrupole_coupling_size_MHz": 0.216, "highest_NQR_line_MHz": 0.171}, "O1": {"Vzz_1e21_V_per_m2": 21.6, "asymmetry": 0.82, "isotope": "17O", "quadrupole_coupling_size_MHz": 13.4, "highest_NQR_line_MHz": 3.64}, "O2": {"Vzz_1e21_V_per_m2": 22.7, "asymmetry": 0.7, "isotope": "17O", "quadrupole_coupling_size_MHz": 14.1, "highest_NQR_line_MHz": 3.9}, "N1": {"Vzz_1e21_V_per_m2": -12.0, "asymmetry": 0.9, "Vzz_axis": "at 64° to the line to its nearest atom, an H", "isotope": "14N", "quadrupole_coupling_size_MHz": 5.93, "highest_NQR_line_MHz": 5.78}, "N2": {"Vzz_1e21_V_per_m2": -11.2, "asymmetry": 0.54, "Vzz_axis": "at 89° to the line to its nearest atom, an H", "isotope": "14N", "quadrupole_coupling_size_MHz": 5.54, "highest_NQR_line_MHz": 4.89}, "N3": {"Vzz_1e21_V_per_m2": -8.63, "asymmetry": 0.61, "Vzz_axis": "at 48° to its shortest bond (to N)", "isotope": "14N", "quadrupole_coupling_size_MHz": 4.27, "highest_NQR_line_MHz": 3.85}, "N4": {"Vzz_1e21_V_per_m2": -11.0, "asymmetry": 0.57, "Vzz_axis": "at 78° to the line to its nearest atom, an H", "isotope": "14N", "quadrupole_coupling_size_MHz": 5.41, "highest_NQR_line_MHz": 4.83}, "N5": {"Vzz_1e21_V_per_m2": -11.1, "asymmetry": 0.48, "Vzz_axis": "at 84° to the line to its nearest atom, an H", "isotope": "14N", "quadrupole_coupling_size_MHz": 5.49, "highest_NQR_line_MHz": 4.78}, "N6": {"Vzz_1e21_V_per_m2": -8.1, "asymmetry": 0.52, "Vzz_axis": "at 64° to its shortest bond (to N)", "isotope": "14N", "quadrupole_coupling_size_MHz": 4.0, "highest_NQR_line_MHz": 3.53}, "N7": {"Vzz_1e21_V_per_m2": -12.3, "asymmetry": 0.75, "Vzz_axis": "at 65° to the line to its nearest atom, an H", "isotope": "14N", "quadrupole_coupling_size_MHz": 6.06, "highest_NQR_line_MHz": 5.67}, "N8": {"Vzz_1e21_V_per_m2": -5.67, "asymmetry": 0.79, "Vzz_axis": "at 88° to its shortest bond (to N)", "isotope": "14N", "quadrupole_coupling_size_MHz": 2.8, "highest_NQR_line_MHz": 2.66}, "N9": {"Vzz_1e21_V_per_m2": 9.54, "asymmetry": 0.36, "Vzz_axis": "at 21° to its shortest bond (to N)", "isotope": "14N", "quadrupole_coupling_size_MHz": 4.72, "highest_NQR_line_MHz": 3.96}, "N10": {"Vzz_1e21_V_per_m2": -7.95, "asymmetry": 0.89, "Vzz_axis": "at 67° to its shortest bond (to N)", "isotope": "14N", "quadrupole_coupling_size_MHz": 3.93, "highest_NQR_line_MHz": 3.82}, "N11": {"Vzz_1e21_V_per_m2": -11.3, "asymmetry": 0.91, "Vzz_axis": "at 62° to the line to its nearest atom, an H", "isotope": "14N", "quadrupole_coupling_size_MHz": 5.59, "highest_NQR_line_MHz": 5.46}, "N12": {"Vzz_1e21_V_per_m2": 1.42, "asymmetry": 0.79, "Vzz_axis": "at 21° to its shortest bond (to O)", "isotope": "14N", "quadrupole_coupling_size_MHz": 0.703, "highest_NQR_line_MHz": 0.666}}}, "structure": {"cell": {"a": 6.644, "b": 7.54, "c": 10.806, "alpha": 97.2, "beta": 104.71, "gamma": 104.07}, "sites": [["C", "2i", 0.0769, 0.2899, 0.4981], ["C", "2i", 0.2403, 0.1983, 0.9909], ["C", "2i", 0.2783, 0.6709, 0.0456], ["H", "2i", 0.0062, 0.2605, 0.2225], ["H", "2i", 0.1009, 0.3838, 0.6853], ["H", "2i", 0.102, 0.1342, 1.0229], ["H", "2i", 0.1709, 0.1237, 0.2487], ["H", "2i", 0.1876, 0.9217, 0.6125], ["H", "2i", 0.266, 0.9474, 0.4066], ["H", "2i", 0.2211, 0.1278, 0.8926], ["H", "2i", 0.3226, 0.3901, 0.4238], ["H", "2i", 0.3716, 0.7941, 0.473], ["H", "2i", 0.3893, 0.1944, 0.0596], ["H", "2i", 0.3921, 0.6525, 0.6796], ["H", "2i", 0.4716, 0.4697, 0.7158], ["O", "2i", 0.4229, 0.1678, 0.7249], ["O", "2i", 0.4508, 0.0727, 0.2778], ["N", "2i", 0.0649, 0.1787, 0.2828], ["N", "2i", 0.119, 0.8291, 0.5258], ["N", "2i", 0.158, 0.4444, 0.881], ["N", "2i", 0.1647, 0.4127, 0.6111], ["N", "2i", 0.1818, 0.2871, 0.4079], ["N", "2i", 0.1765, 0.622, 0.9148], ["N", "2i", 0.2291, 0.8206, 0.4318], ["N", "2i", 0.246, 0.3905, 0.9873], ["N", "2i", 0.3024, 0.8481, 0.1062], ["N", "2i", 0.3239, 0.5248, 0.0935], ["N", "2i", 0.3835, 0.5189, 0.6428], ["N", "2i", 0.4455, 0.9132, 0.2206]], "relaxed_in": "r²SCAN+rVV10", "starting_structure": "a measured one from the Crystallography Open Database"}, "ground_state": {"method": "r²SCAN+rVV10", "program": "dft", "energy_above_hull_meV_per_atom": 370, "magnetic_order": "none"}, "notes_on_the_results": {"notes": ["By Löwdin's projections, N1's p orbital along the axis of Vzz holds 1.80 electrons, and the two across it 1.17 each on average; N11's p orbital along the axis of Vzz holds 1.77 electrons, and the two across it 1.18 each on average; N7's p orbital along the axis of Vzz holds 1.79 electrons, and the two across it 1.16 each on average. These counts move charge from anions to cations, so they compare only between sites with like neighbours, and to about 0.03 electron. In our tests such counts followed large changes of a gradient, but not always those of about 10%.", "Where the asymmetry is near 1, Vzz's sign and axis say little.", "The remaining notes are on the crystal's structure and ground state.", "Its volume ends 5% smaller than in the measured structure from which it began. The calculation leaves out thermal and zero-point expansion."]}, "run_times": {"this_property": ["r²SCAN+rVV10 single point with electric field gradients (58 atoms, 90 k-points): 26 s on 16 vCPUs (AMD EPYC).", "r²SCAN+rVV10 single point (58 atoms, 90 k-points): 47 s on 16 vCPUs (AMD EPYC).", "Together these used 19 vCPU-minutes."]}}